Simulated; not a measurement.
{"formula": "Na2P2S6", "space_group": "P2_1/m", "property": "lattice thermal conductivity", "of": {"temperature_K": 300}, "method": {"name": "the phonons' Boltzmann equation with three-phonon, four-phonon and isotope scattering, and wave-like tunnelling between branches, on forces from r²SCAN", "program": "The DFT code, phono3py 4.13 and FourPhonon 1.3, with our own scripts for the force constants", "known_error": "In our tests near 300 K, some in PBEsol, crystals that were too anharmonic for this method or had imaginary modes came out at 0.3 to 4 times the measured value."}, "notes": ["The crystal is taken as perfectly ordered, and any mixing of its elements on one kind of site, as in a solid solution, would usually lower the conductivity, and greatly if their masses differ widely.", "An element's sites are numbered in the order in which the structure lists them.", "Wavevectors q are in the reciprocal axes of the conventional cell.", "The remaining notes are on the crystal's structure and ground state.", "The gap in r²SCAN is typically 20 to 30% too narrow, by our tests."], "caution": "Some of these results are doubtful; see the notes after them.", "structure": {"cell": {"a": 6.742, "b": 7.89, "c": 9.062, "beta": 91.44}, "sites": [["Na", "4f", 0.1949, 0.0155, 0.3011], ["P", "2e", 0.7155, 0.25, 0.3754], ["P", "2e", 0.8344, 0.25, 0.0688], ["S", "2e", 0.1277, 0.25, 0.0571], ["S", "2e", 0.4578, 0.25, 0.4754], ["S", "2e", 0.6695, 0.25, 0.8871], ["S", "2e", 0.9554, 0.25, 0.5095], ["S", "4f", 0.2639, 0.5529, 0.7836]], "relaxed_in": "r²SCAN", "starting_structure": "a calculated one from the Materials Project"}, "values": {"conductivity_W_per_m_K": null}, "ground_state": {"method": "r²SCAN", "program": "dft", "energy_above_hull_meV_per_atom": 0, "magnetic_order": "none"}, "notes_on_the_results": {"notes": ["The conductivity isn't settled, since at 300 K the calculated widths of its phonons are on average 8.5% of their frequencies, and we trust this perturbation theory only up to 8%. The fitted force constants give no imaginary phonon.", "The solution itself came to 0.56 W/(m K), as a mean over directions. That and the figures below may be far off, and count as no values. In our tests, crystals that were too anharmonic mostly came out at 0.4 to 0.9 times their measured conductivities, but CuI at 4 times. The force constants were fitted to the forces in 70 randomly displaced supercells, with Born charges found by perturbation theory with r²SCAN.", "By direction, the solution came to 0.62 W/(m K) along a, 0.43 along b and 0.62 along c, and its principal values are 0.43, 0.60 and 0.64. The lowest lies along b.", "The heat capacity is 1.48 MJ/(m³ K). In displacements as large as classical thermal motion's, the cubic forces are 18% of the harmonic ones. The strongest bonds set that figure, which says little of a loosely held atom. Over all the modes, most of which carry little heat, the phonons' widths are on average 8.5% of their frequencies. Four-phonon collisions make 23% of the scattering of those that carry the heat.", "Half of the heat is carried by phonons below 28 cm⁻¹, and nine tenths below 137, in a spectrum that reaches 689 and whose widest gap runs from 418 to 522. Half is carried by free paths of over 7.7 nm, in modes that hold 0.72% of the heat capacity. Half is carried by phonons that are faster than 1.7 km/s, and half by those that live longer than 4.4 ps. These medians follow whichever modes still carry the heat, so more scattering can raise them.", "By frequency, in steps of 100 cm⁻¹ from zero, the shares of the heat are 87, 6, 1, 1, 0 and 4%, with 1% above 600. By branch, counted from the lowest at each wavevector, the first 6 carry 26, 24, 23, 4, 2 and 1%, and the other 54 together 21%.", "These are the 8 modes with the largest shares of the heat on this mesh of 315 wavevectors, each with its number of equivalent wavevectors, its frequency, speed and lifetime, and their joint share: branch 3 at q = (1/9, 0, 0), ×2, 21 cm⁻¹, 3.4 km/s, 12 ps, 3.3%; branch 3 at q = (0, 1/7, 0), ×2, 19 cm⁻¹, 3.0 km/s, 12 ps, 3.1%; branch 2 at q = (1/9, 0, −1/5), ×2, 18 cm⁻¹, 3.2 km/s, 10.0 ps, 2.8%; branch 3 at q = (1/9, 1/7, 0), ×4, 24 cm⁻¹, 2.7 km/s, 7.8 ps, 2.8%; branch 1 at q = (0, 0, 1/5), ×2, 6 cm⁻¹, 2.2 km/s, 15 ps, 2.5%; branch 2 at q = (0, 1/7, 1/5), ×4, 19 cm⁻¹, 2.0 km/s, 12 ps, 2.5%; branch 1 at q = (1/9, 0, 0), ×2, 7 cm⁻¹, 1.6 km/s, 36 ps, 2.3%; branch 3 at q = (1/9, 0, −1/5), ×2, 31 cm⁻¹, 3.5 km/s, 6.7 ps, 2.2%. The modes nearest Γ also stand for the longer waves that the mesh misses, so their shares, and those of the lowest frequencies, depend on the mesh. The four-phonon rates are sampled at random, so the lifetime and share of a mode that is scattered mostly that way can be far off.", "It would be 23% higher without four-phonon scattering, the same with one isotope of each element, and the same by relaxation times, which treat every collision as resisting the flow. Tunnelling between modes gives 38% of it, or 0.21 W/(m K), which is left out of the shares of the heat above. Our own correction for the longest sound waves, which phono3py's mesh samples poorly, gives 10% of the conductivity. In grains of 100 nm, whose walls scatter every phonon, it is 0.51 W/(m K), or 91% as much. That includes 0.21 W/(m K) of tunnelling, which was calculated again with the walls' scattering added to the modes' widths. Of the heat in those grains, tunnelling aside, half is carried below 30 cm⁻¹ and nine tenths below 155, and the lowest three branches carry 68%. With tunnelling, the conductivity within such a grain is 0.56 W/(m K) along a, 0.40 along b and 0.58 along c. Tunnelling isn't calculated again for the mean values without four-phonon scattering and with one isotope of each element, but is held at 0.21 W/(m K).", "By the fitted force constants, the lowest optical mode at Γ is 37 cm⁻¹, moving the atoms mostly along a, with 60% of its kinetic energy on S (22% on S2 and 16% on S5), 21% on Na and 19% on P (14% on P1); and the lowest mode of the waves that double the cell, at q = (0, 0, 1/2), is 16 cm⁻¹, moving the atoms mostly along a, with 64% of its kinetic energy on S (21% on S5 and 13% on S3), 22% on P (12% on P2 and 10% on P1) and 14% on Na. Under 40 cm⁻¹ the fit can be off by tens of cm⁻¹, and can hide a weak instability. A mode can be low because its atoms are heavy, so these shares needn't show which atom is held most loosely.", "At 300 K its phonons are strongly damped. Heat then also shifts their frequencies, which is left out, and can change the value by a third or more.", "In its harmonic spectrum, by frozen waves, a mode at Γ or on the zone's boundary is too soft, beside the calculation's noise, to be sure of its frequency or that it's real."]}, "run_times": {"this_property": ["Drawing of randomly displaced supercells: 2 s on 4 vCPUs (AMD EPYC).", "r²SCAN single point, 74 runs: from 6 s (60 atoms, 4 k-points) to 29 s (100 atoms, 6 k-points) on 16 vCPUs (AMD EPYC), summing to 19 min.", "r²SCAN DFPT permittivity and Born charges with their ground state (20 atoms, 36 k-points, further k-points of its own for the field's response): 29 s on 16 vCPUs (AMD EPYC).", "phono3py and FourPhonon, phonon Boltzmann transport with three-phonon scattering and randomly sampled four-phonon processes, after a fit of force constants to given forces (20 atoms, 315 three-phonon q-points): 4.8 min on 16 vCPUs (AMD EPYC).", "Together these used 6.4 vCPU-hours."]}}